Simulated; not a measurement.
{"guest": "P", "face": "RuAl(110)", "about": "P on the face and between the atoms under it. That bears on whether it gathers at the face of a growing film of RuAl, or is buried in it. The face was cut from the crystal with a = 2.99 Å, with Al and Ru outermost. In r²SCAN+rVV10 a thinner clean slab has a lower magnetic state, which isn't used.", "coverage": "1 P atom in the cell, or 1.3 on each nm²", "method": "Plane-wave PAW DFT in VASP 6.6.1, with its usual datasets at 450 eV. rev-vdW-DF2 made the structures, from the proposals of the learned potential PET-MAD. RPBE, BEEF-vdW and r²SCAN+rVV10 are single points on those, with all lengths scaled to each one's own lattice. The face is an ideal one, in a small cell with no other defect, and energies are electronic unless they say otherwise. The slab is Al36Ru36, 10.6 Å thick with its lowest 24 atoms held, in a cell of 0.76 nm² by 24.1 Å. Its k-mesh is 3×3 for structures and 4×4 shifted for energies, which are extrapolated from a Gaussian smearing of 0.2 eV, and have a dipole correction. The slab's runs have no spin, and each state was tested for a magnet from one start in rev-vdW-DF2. Against rev-vdW-DF2's, lengths are +1.0% in RPBE, +0.6% in BEEF-vdW, -0.4% in r²SCAN+rVV10. A depth is measured from the surface that a ball of radius 4 Å traces as it rolls over the film's nuclei. An atom is on the face where that is negative, shallow down to 2.15 Å, and deep from there to 4.3 Å.", "search": "PET-MAD relaxed 99 starts of the atom, on the face and under it, and found 7 minima that leave the other atoms on their sites. DFT relaxed the lowest few of each zone, and also started in up to three shallow holes where PET-MAD has no minimum. A zone's state is the lowest that ended there. Any structure in which whole planes of the film had slid was set aside, even if lower, since these values are for the unfaulted film. PET-MAD then tried 29 bands between near minima, and 48 pushes of the atom. A top is the highest saddle that DFT converged on the lowest route that was found between two states, and was followed down on both sides. A route may begin at any site on the face whose depth is less than −0.8 Å, since moves along the face are taken to be easier. A lower state or route may exist, and a hop this near the face needn't have the bulk's barrier. Last, as a test, each buried state with a film atom over 0.6 Å off its clean site was shaken at random, by about 0.08 Å an atom, and relaxed again. One such shake can miss an unstable state.", "known_errors": ["Our check against measurements, mostly quoted ones, had only lone atoms in pure metals, with no halogen and only two on a lattice site. It added the interstitials' zero-point energies. For the deepest H's energy against the enthalpy of solution in the bulk, in 14 cases (H), rev-vdW-DF2 was off by a mean 0.11 eV (24% of their mean size), and by 21% in the changes between them, which met our mark. The first figure is 42% in RPBE, 52% in BEEF-vdW and 23% in r²SCAN+rVV10. For the face's state against the deepest, beside the enthalpy of segregation, in 15 cases (C, S, Si and H), rev-vdW-DF2 was off by a mean 0.29 eV (23% of their mean size), and by 56% in the changes between them, which missed our mark. The first figure is 25% in RPBE, 25% in BEEF-vdW and 30% in r²SCAN+rVV10. Those on a lattice site were off by 0.70 eV (50%) and 0.75 eV (79%), against measurements that we had marked beforehand as weak.", "For the barriers against measured ones, most of which are of diffusion in the bulk and were set beside the inner hop's, in 15 cases (C, H, N and O), rev-vdW-DF2 was off by a mean 0.24 eV (18% of their mean size), and by 34% in the changes between them, which missed our mark. The first figure is 17% in RPBE, 19% in BEEF-vdW and 19% in r²SCAN+rVV10.", "In random samples, the differences between a case's states and tops moved by a mean 0.01 eV (1% of their mean size) and at most 0.10 eV, in 174 cases, with two more k-points each way in rev-vdW-DF2. Lone atoms' formation energies then moved by a mean 0.01 eV (1% of their mean size) and at most 0.14 eV, in 171 cases. The Bader charges' grid wasn't tested.", "Our DFT code, a second code with its own datasets, differed on the energies between states and tops by a mean 0.02 eV (1% of their mean size) and at most 0.14 eV, in 122 cases, and in r²SCAN+rVV10 by a mean 0.02 eV (1% of their mean size) and at most 0.15 eV, in 122 cases. It didn't repeat the formation energies.", "On lattice sites, a larger slab moved those differences in rev-vdW-DF2 by a mean 0.11 eV (13% of their mean size) and at most 0.53 eV, in 18 cases, and the formation energies by a mean 0.09 eV (5% of their mean size) and at most 0.59 eV, in 20 cases.", "Between the atoms, a larger slab moved those differences in rev-vdW-DF2 by a mean 0.08 eV (4% of their mean size) and at most 0.37 eV, in 9 cases, and the formation energies by a mean 0.05 eV (4% of their mean size) and at most 0.20 eV, in 9 cases.", "With three times the starts, on the same potential, 1 of 119 states and 1 of 15 tops were new or over 0.05 eV lower."], "barriers": {"from the face to the deep state": "None is given, as the deep state fell when shaken."}, "doubts": ["Some of these results are doubtful; see the notes after them."], "notes_on_the_results": {"doubts": ["The deep state has one of the film's atoms 1.3 Å off its site, so its energy includes that rearrangement.", "The deep state isn't the lowest that was found. A structure with one of the film's atoms moved by over 1.5 Å lies 0.68 eV lower, in rev-vdW-DF2 on the structures' mesh, and such structures weren't sought for themselves."]}, "run_times": ["rev-vdW-DF2 single points on a crystal at several volumes in VASP (2 atoms): 379 s on 16 vCPUs (AMD EPYC).", "RPBE single points on a crystal at several volumes in VASP (2 atoms): 29 s on 16 vCPUs (AMD EPYC).", "BEEF-vdW single points on a crystal at several volumes in VASP (2 atoms): 378 s on 16 vCPUs (AMD EPYC).", "r²SCAN+rVV10 single points on a crystal at several volumes in VASP (2 atoms): 96 s on 16 vCPUs (AMD EPYC).", "a search with the learned potential PET-MAD, 4 runs (72 to 73 atoms): 50 to 2,766 s each on 16 vCPUs (AMD EPYC).", "rev-vdW-DF2 relaxation of a slab in VASP, with the learned potential PET-MAD choosing the steps, 12 runs (72 to 73 atoms): 670 to 2,816 s each on 16 vCPUs (AMD EPYC, Intel Xeon).", "rev-vdW-DF2 single point on a slab in VASP, with Bader's charges by critic2, 3 runs (72 to 73 atoms): 677 to 1,141 s each on 16 vCPUs (AMD EPYC, Intel Xeon).", "RPBE, BEEF-vdW and r²SCAN+rVV10 single points on a slab in VASP, 3 runs (72 to 73 atoms): 2,503 to 5,861 s each on 16 vCPUs (AMD EPYC, Intel Xeon).", "rev-vdW-DF2 test for spin in VASP (72 atoms): 2,730 s on 16 vCPUs (Intel Xeon).", "rev-vdW-DF2 test for spin, force constants of a guest, and single point without it in VASP, 2 runs (73 atoms): 3,009 to 3,439 s each on 16 vCPUs (AMD EPYC, Intel Xeon).", "rev-vdW-DF2 relaxation of a molecule, and its single points in four functionals, in VASP, 2 runs (2 to 4 atoms): 132 to 197 s each on 16 vCPUs (AMD EPYC)."]}